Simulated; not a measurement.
{"material": "amorphous SiO₂/largely crystalline HfO₂ with an oxide layer of 50% Tm and 50% Zr", "family": "dipole layers between amorphous silica and largely crystalline hafnia", "design": {"dopant": "Tm", "codopant": "Zr", "share": 50}, "added_cations_1e14_per_cm2": {"Tm": 3.63, "Zr": 3.63}, "method": "Learned potentials made this structure. NEP89 quenched the two films, and PET-MAD relaxed them, and then, with every mass set to 25 u, melted the middle of the stack at 5000 K, held it at 3200 K for 4.5 ps, cooled it to 1400 K in 9 ps and then to 100 K, and relaxed it. r²SCAN in our DFT code at 500 eV (PAW, Γ point, dipole correction) then relaxed it for up to 12 steps, towards 0.12 eV/Å. Atoms tagged 0 stayed where the potentials put them, and those tagged 2 moved as one body. The undoped stacks' and crystalline oxides' values were calculated beforehand in our DFT code, with the same PAW files. A threshold shift is the vacuum step of a blank, which is the same stack with a layer of HfO₂, less this stack's. The learned potential is poor for open 4f shells, so it melted Lu in place of Tm, and only the DFT relaxation tells the two apart. There Tm is trivalent, with its 4f electrons held in the core, so their levels are left out of the gap.", "check_against_measurements": "This method missed its check: for six elements, differences between mean shifts were 0.32 V off, where 0.25 was allowed and predicting no change gives 0.44. That supports a large change's direction, and not its size. The other quantities are unchecked. No measured shift was compared for Tm. No measured shift was compared for Zr.", "limits": "There is no silicon channel, gate metal or fixed charge, and the layer was put at the interface by hand. The potentials have no explicit long-range electrostatics. PET-MAD's energies favour large dipoles more than r²SCAN's do, so it probably exaggerates differences between layers. The slab's free faces can set its gap. The melt's height is fixed by an assumed volume for each oxide, which the added thickness mostly repeats.", "note": "This is one small glass. Its step scatters from glass to glass by 0.6 to 1.2 V, depending on the layer, so only the mean of many is a prediction. A state's shares are as our DFT code divides it among the atoms, and another division would give other shares.", "caution": "Some of these results are doubtful; see the notes after them.", "zero_of_the_shifts": "The blank only adds HfO₂ to HfO₂, which should shift nothing, yet its vacuum step lies 0.26 ± 0.05 V from that of the stack with no layer, for an unknown cause. So the zero of these shifts is unsure by about that much, and those from the blank were mostly more negative than the measured ones. This layer's mean shift is negative from the blank and positive from the stack with no layer, so the calculation doesn't show which way it moves a threshold.", "threshold_shift_of_all_cells_V": {"mean": -0.135, "standard_error": 0.071, "cells": 128, "mean_from_the_stack_with_no_layer": 0.13}, "r2SCAN": {"vacuum_step_hafnia_less_silica_eV": -3.629, "slab_gap_eV": 2.471, "highest_filled_state_shares": {"Si": 0.04, "O": 0.95, "Hf": 0.0, "Zr": 0.0, "Tm": 0.01}, "lowest_empty_state_shares": {"Si": 0.0, "O": 0.4, "Hf": 0.59, "Zr": 0.01, "Tm": 0.0}, "threshold_shift_V": 1.228, "largest_force_left_eV_per_angstrom": 0.117, "dopants": {"Tm": {"effective_coordination_number": 4.45, "oxygen_bond_angstrom": 2.174, "share_of_its_oxygens_on_Si": 0.59, "share_of_its_oxygens_on_Hf": 0.29}, "Zr": {"effective_coordination_number": 4.74, "oxygen_bond_angstrom": 2.066, "share_of_its_oxygens_on_Si": 0.45, "share_of_its_oxygens_on_Hf": 0.55}}, "Si_O_Si_bridges": 40, "oxygens_on_one_Si": 16, "O_O_bonds": 0}, "structure_from_the_learned_potentials": {"cell_angstrom": [10.5, 10.5, 29.0], "elements": "Si O O O O O Si Si Si O O Si O O O O Si O Si O O Si Si O O O Si O O Si O O Si Si O Si O Si O O Si Si Si O O O O O Si O O O O O O O O O Si O O O Si O Si O Si O O O Si O Hf Hf Hf O O O O O O O O O O O O Hf Hf Hf O O Hf Hf Hf O Hf Hf O Hf Hf O O O O O Hf O O O Hf Hf O Hf O O O Hf O Hf O O O O O O O O Hf O O O O O O Hf Hf Hf O Hf O O O O Zr O O O Tm O Tm O Tm O O Tm Zr O Zr O Zr O O O O O", "tags": "1110001011101001010110000001010001111000110010010101001010110110100101012222112221122111111211222121212111221111211122122111122222122121222111221111111111111111111111", "positions_angstrom": [[9.537, 6.052, 11.115], [8.976, 5.258, 9.814], [5.194, 9.66, 10.163], [1.648, 9.165, 5.57], [3.771, 7.743, 5.192], [7.476, 1.032, 5.833], [2.975, 1.185, 12.219], [8.667, 5.42, 8.246], [6.738, 8.631, 14.165], [0.522, 2.36, 14.666], [5.664, 3.732, 11.149], [5.131, 8.196, 5.979], [9.399, 2.121, 11.995], [7.151, 5.95, 8.126], [3.136, 3.356, 7.135], [7.149, 8.83, 12.579], [9.757, 3.975, 6.224], [5.663, 6.445, 11.432], [4.71, 3.02, 7.107], [3.783, 1.82, 10.911], [1.775, 4.279, 9.343], [0.182, 9.459, 6.186], [2.316, 7.725, 5.888], [6.136, 0.165, 7.855], [9.752, 8.157, 5.849], [8.655, 4.036, 7.412], [6.038, 0.501, 6.296], [0.887, 1.57, 17.102], [9.465, 2.635, 5.419], [1.812, 4.846, 10.86], [4.958, 1.707, 6.169], [1.26, 6.576, 5.469], [10.224, 6.617, 6.034], [0.348, 1.05, 15.56], [3.32, 2.168, 13.523], [5.169, 2.418, 10.237], [9.243, 0.863, 16.035], [5.891, 5.716, 7.137], [1.317, 1.88, 8.437], [0.708, 3.971, 6.941], [6.393, 10.427, 9.502], [4.869, 5.12, 11.738], [0.189, 0.71, 8.596], [9.818, 6.382, 7.605], [9.474, 10.003, 12.204], [0.458, 9.828, 7.762], [9.933, 0.17, 5.47], [6.448, 1.419, 10.264], [9.016, 1.282, 6.186], [0.675, 6.01, 11.039], [6.062, 6.858, 5.963], [10.396, 0.44, 10.103], [9.345, 1.273, 7.807], [4.539, 5.926, 8.029], [3.441, 7.588, 9.826], [2.402, 7.455, 7.498], [9.062, 7.608, 11.187], [9.585, 5.311, 5.296], [10.281, 0.834, 11.662], [3.36, 5.202, 11.145], [4.741, 8.423, 7.55], [0.996, 10.19, 15.072], [8.074, 10.21, 16.293], [5.104, 2.772, 8.652], [8.363, 9.053, 11.465], [5.697, 9.625, 5.473], [1.774, 3.389, 8.006], [8.869, 5.262, 12.38], [5.662, 4.224, 6.538], [8.032, 9.141, 15.093], [3.788, 7.325, 8.305], [7.776, 9.681, 10.068], [4.426, 4.536, 23.368], [7.927, 9.788, 23.386], [6.176, 1.871, 22.271], [7.926, 0.756, 21.994], [9.731, 9.846, 19.993], [6.593, 0.26, 16.592], [6.178, 8.494, 23.755], [4.428, 3.282, 21.783], [7.93, 8.537, 21.801], [3.485, 0.418, 16.059], [7.929, 4.017, 14.668], [6.174, 5.683, 23.801], [6.173, 0.437, 23.807], [3.818, 7.538, 13.514], [6.174, 2.135, 20.151], [1.323, 5.987, 16.228], [4.576, 8.572, 19.632], [8.036, 8.706, 19.68], [9.729, 6.301, 16.312], [4.426, 0.755, 21.986], [6.251, 6.221, 18.267], [1.067, 3.846, 19.683], [4.426, 9.79, 23.383], [0.926, 0.756, 21.987], [0.926, 4.537, 23.374], [7.902, 3.488, 19.604], [4.429, 8.535, 21.8], [5.941, 0.964, 18.396], [7.925, 4.535, 23.372], [6.246, 7.372, 20.172], [2.676, 0.44, 23.804], [4.767, 7.477, 18.026], [6.424, 9.898, 19.571], [2.784, 4.809, 19.837], [2.678, 7.125, 22.28], [9.673, 3.244, 23.747], [4.742, 4.853, 13.361], [0.79, 4.661, 17.846], [4.28, 3.542, 19.761], [0.923, 8.478, 19.643], [9.679, 8.496, 23.757], [9.62, 6.072, 18.331], [9.661, 2.127, 19.866], [1.468, 3.781, 12.029], [7.927, 6.011, 21.988], [9.676, 1.874, 22.275], [0.784, 7.291, 18.071], [9.678, 7.127, 22.282], [2.678, 5.684, 23.801], [2.746, 7.807, 20.149], [9.684, 7.315, 20.127], [9.633, 4.656, 19.886], [2.412, 2.225, 19.834], [2.678, 3.244, 23.739], [0.922, 3.283, 21.79], [9.678, 0.439, 23.808], [2.676, 1.873, 22.27], [7.926, 3.284, 21.786], [0.545, 5.333, 14.43], [9.676, 5.684, 23.802], [0.928, 6.008, 21.987], [7.549, 2.292, 17.969], [0.927, 8.534, 21.8], [2.802, 0.992, 17.797], [0.926, 9.79, 23.382], [6.177, 7.126, 22.28], [6.175, 3.242, 23.74], [6.935, 3.669, 16.33], [5.975, 4.641, 19.529], [7.955, 4.766, 17.931], [4.428, 6.009, 21.983], [2.676, 8.496, 23.754], [5.064, 1.14, 14.447], [2.704, 7.362, 15.82], [2.85, 4.766, 15.407], [1.366, 0.976, 12.085], [2.915, 9.225, 14.715], [8.618, 9.788, 17.8], [8.828, 5.9, 14.429], [5.435, 9.53, 14.51], [7.735, 3.17, 12.517], [6.486, 1.688, 13.321], [5.756, 5.297, 16.504], [4.499, 8.229, 11.448], [4.408, 6.186, 14.806], [1.356, 10.205, 18.667], [1.768, 3.71, 13.961], [4.381, 2.337, 18.143], [10.004, 0.68, 18.503], [7.925, 7.324, 18.2], [5.491, 2.561, 15.768], [3.595, 10.281, 12.771], [6.597, 7.047, 14.528], [4.121, 10.324, 18.752]]}, "structure_after_r2SCAN": {"cell_angstrom": [10.5, 10.5, 29.0], "elements": "Si O O O O O Si Si Si O O Si O O O O Si O Si O O Si Si O O O Si O O Si O O Si Si O Si O Si O O Si Si Si O O O O O Si O O O O O O O O O Si O O O Si O Si O Si O O O Si O Hf Hf Hf O O O O O O O O O O O O Hf Hf Hf O O Hf Hf Hf O Hf Hf O Hf Hf O O O O O Hf O O O Hf Hf O Hf O O O Hf O Hf O O O O O O O O Hf O O O O O O Hf Hf Hf O Hf O O O O Zr O O O Tm O Tm O Tm O O Tm Zr O Zr O Zr O O O O O", "tags": "1110001011101001010110000001010001111000110010010101001010110110100101012222112221122111111211222121212111221111211122122111122222122121222111221111111111111111111111", "positions_angstrom": [[9.64, 6.0, 11.044], [9.044, 5.182, 9.786], [5.319, 9.657, 10.174], [1.648, 9.165, 5.57], [3.771, 7.743, 5.192], [7.476, 1.032, 5.833], [3.092, 1.078, 12.156], [8.667, 5.42, 8.246], [6.893, 8.504, 14.033], [0.68, 2.264, 14.556], [5.738, 3.659, 11.108], [5.131, 8.196, 5.979], [9.539, 2.022, 12.016], [7.151, 5.95, 8.126], [3.136, 3.356, 7.135], [7.239, 8.716, 12.444], [9.757, 3.975, 6.224], [5.806, 6.349, 11.36], [4.71, 3.02, 7.107], [3.882, 1.722, 10.861], [1.86, 4.305, 9.312], [0.182, 9.459, 6.186], [2.316, 7.725, 5.888], [6.136, 0.165, 7.855], [9.752, 8.157, 5.849], [8.655, 4.036, 7.412], [6.038, 0.501, 6.296], [1.083, 1.478, 16.981], [9.465, 2.635, 5.419], [1.912, 4.817, 10.828], [4.958, 1.707, 6.169], [1.26, 6.576, 5.469], [10.224, 6.617, 6.034], [0.544, 0.954, 15.441], [3.46, 2.073, 13.445], [5.247, 2.358, 10.193], [9.45, 0.718, 15.938], [5.891, 5.716, 7.137], [1.317, 1.88, 8.437], [0.708, 3.971, 6.941], [6.49, 10.412, 9.46], [4.981, 5.052, 11.69], [0.189, 0.71, 8.596], [9.818, 6.382, 7.605], [9.576, 9.894, 12.18], [0.458, 9.828, 7.762], [9.933, 0.17, 5.47], [6.572, 1.415, 10.207], [9.016, 1.282, 6.186], [0.773, 5.969, 11.033], [6.062, 6.858, 5.963], [10.449, 0.383, 10.098], [9.345, 1.273, 7.807], [4.539, 5.926, 8.029], [3.484, 7.57, 9.838], [2.402, 7.455, 7.498], [9.172, 7.552, 11.08], [9.585, 5.311, 5.296], [10.395, 0.728, 11.657], [3.45, 5.176, 11.17], [4.741, 8.423, 7.55], [1.186, 10.082, 14.989], [8.299, 10.03, 16.126], [5.104, 2.772, 8.652], [8.473, 8.992, 11.362], [5.697, 9.625, 5.473], [1.774, 3.389, 8.006], [8.987, 5.189, 12.295], [5.662, 4.224, 6.538], [8.244, 9.013, 14.886], [3.788, 7.325, 8.305], [7.89, 9.657, 9.989], [4.62, 4.383, 23.154], [8.121, 9.636, 23.172], [6.37, 1.719, 22.058], [8.12, 0.604, 21.78], [9.91, 9.699, 19.807], [6.822, 0.053, 16.452], [6.372, 8.341, 23.542], [4.622, 3.13, 21.57], [8.124, 8.385, 21.587], [3.692, 0.272, 15.938], [8.101, 3.902, 14.515], [6.368, 5.53, 23.587], [6.367, 0.284, 23.594], [4.004, 7.414, 13.447], [6.367, 1.964, 19.945], [1.503, 5.856, 16.08], [4.773, 8.414, 19.411], [8.226, 8.544, 19.459], [9.902, 6.174, 16.173], [4.62, 0.603, 21.772], [6.438, 6.047, 18.075], [1.22, 3.632, 19.464], [4.62, 9.637, 23.169], [1.12, 0.604, 21.773], [1.12, 4.384, 23.16], [8.09, 3.313, 19.407], [4.623, 8.383, 21.586], [6.111, 0.82, 18.174], [8.119, 4.383, 23.158], [6.432, 7.21, 19.972], [2.87, 0.287, 23.59], [4.984, 7.34, 17.8], [6.625, 9.73, 19.32], [2.93, 4.626, 19.611], [2.872, 6.973, 22.067], [9.867, 3.091, 23.533], [4.896, 4.741, 13.307], [0.938, 4.491, 17.662], [4.448, 3.398, 19.555], [1.114, 8.324, 19.436], [9.873, 8.343, 23.543], [9.805, 5.901, 18.159], [9.879, 1.968, 19.681], [1.576, 3.674, 11.926], [8.121, 5.858, 21.774], [9.87, 1.722, 22.062], [0.985, 7.112, 17.904], [9.872, 6.974, 22.068], [2.872, 5.532, 23.587], [2.94, 7.648, 19.941], [9.873, 7.159, 19.928], [9.82, 4.485, 19.724], [2.624, 2.04, 19.71], [2.872, 3.092, 23.525], [1.116, 3.131, 21.576], [9.872, 0.286, 23.594], [2.87, 1.72, 22.056], [8.12, 3.131, 21.572], [0.734, 5.253, 14.281], [9.87, 5.532, 23.588], [1.122, 5.856, 21.774], [7.779, 2.099, 17.798], [1.121, 8.382, 21.586], [2.982, 0.835, 17.649], [1.12, 9.638, 23.168], [6.371, 6.974, 22.066], [6.369, 3.089, 23.527], [7.145, 3.488, 16.153], [6.157, 4.477, 19.349], [8.145, 4.59, 17.757], [4.622, 5.856, 21.769], [2.87, 8.344, 23.54], [5.218, 1.001, 14.294], [2.903, 7.226, 15.734], [3.019, 4.633, 15.324], [1.49, 0.832, 12.06], [3.098, 9.081, 14.611], [8.867, 9.539, 17.595], [8.962, 5.829, 14.309], [5.599, 9.397, 14.413], [7.851, 3.094, 12.353], [6.643, 1.583, 13.21], [5.943, 5.105, 16.342], [4.653, 8.164, 11.4], [4.579, 6.064, 14.746], [1.523, 10.026, 18.45], [1.933, 3.615, 13.84], [4.534, 2.193, 17.964], [10.175, 0.513, 18.298], [8.102, 7.14, 18.01], [5.716, 2.329, 15.702], [3.76, 10.2, 12.732], [6.768, 6.934, 14.441], [4.302, 10.174, 18.602]]}, "notes_on_the_results": {"known_limit": "Where our DFT code holds a lanthanide's 4f shell in the core, it uses pslibrary's PAW files with an added f projector. That projector was set by agreement with VASP, so a repeat in VASP isn't wholly independent. "}, "run_times": ["melt and quench of 2 cells with the learned potential PET-MAD, 64 runs (166 atoms): 2,627 to 6,850 s each on 4 vCPUs (AMD EPYC, Intel Xeon).", "r²SCAN relaxation in our DFT code, 128 runs (166 atoms): 137 to 1,995 s each on 16 vCPUs (AMD EPYC, Intel Xeon).", "HSE06 single point in our DFT code, 4 runs (166 atoms): 693 to 1,357 s each on 16 vCPUs (AMD EPYC, Intel Xeon)."]}